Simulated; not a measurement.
{"formula": "La2Mn3FeGe4", "space_group": "P-4m2", "property": "magnetic moments under pressure", "method": {"name": "r²SCAN, from cells of slightly less and more volume with the shape and atoms relaxed, at 0 K", "program": "dft", "known_error": "In our tests of r²SCAN on three strongly magnetic metals, the net moment's fall with pressure was within 12% of the measured one in two of them, but three times too small in YFe₂, and in 29 crystals whose d ln m/d ln V was 1 or more, another meta-GGA found no magnetic order in half, and typically differed by a factor of two in the rest."}, "notes": ["The remaining notes are on the crystal's structure and ground state.", "r²SCAN puts the magnetic metals Cr, Fe and Co too low in energy beside many of their compounds, so one that has been made can seem unstable, most of all where that element is among its competing phases.", "r²SCAN can give a metal moments that are too large, or that the real one lacks, and can choose the wrong order."], "caution": "The crystal's structure or ground state is in some doubt; see the notes after the results.", "structure": {"cell": {"a": 4.226, "c": 10.853}, "sites": [["La", "2g", 0, 0.5, 0.2553], ["Mn", "1a", 0, 0, 0], ["Mn", "1b", 0.5, 0.5, 0], ["Mn", "1c", 0.5, 0.5, 0.5], ["Fe", "1d", 0, 0, 0.5], ["Ge", "2g", 0, 0.5, 0.6212], ["Ge", "2g", 0, 0.5, 0.8671]], "relaxed_in": "r²SCAN", "starting_structure": "a guess, made by putting other elements into another crystal's structure, and relaxing or resizing it with learned potentials"}, "values": {"log_moment_slope_with_log_volume": 0.6, "hydrostatic_bulk_modulus_GPa": 80.9}, "ground_state": {"method": "r²SCAN", "program": "dft", "energy_above_hull_meV_per_atom": 21, "magnetic_order": "antiferromagnetic", "kind_of_order_is_decided_in_this_method": false}, "notes_on_the_results": {"notes": ["With 2% less and more volume (steps of 0.02 in ln V), and the shape and atoms relaxed, in the same magnetic order, the pressure changes by +1.69 and −1.55 GPa, which is a bulk modulus of 80.9 GPa. Each 1% of volume changes a by 0.30% and c by 0.41%.", "The integral of the spin density's size, which is 1.58 μB per atom, changes by −1.25% when squeezed and by +1.17% when stretched, so d ln m/d ln V is 0.60.", "The remaining notes are on the crystal's structure and ground state.", "The magnetic order is undecided, since the lowest states are too close to rank with confidence.", "In its magnetic order, a distortion shifts atoms by up to 0.03 Å, which is averaged out in the structure that is given."]}, "run_times": {"this_property": ["r²SCAN relaxation in a fixed cell, 8 runs (20 atoms, 252 k-points, spin-polarised): from 3.0 min to 7.6 min (both of those: 4 steps) on 16 vCPUs (Intel Xeon), summing to 38 min."]}}